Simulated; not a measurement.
{"formula": "V5NiPt4", "space_group": "P4/mmm", "property": "orbital make-up of the electronic states", "method": {"name": "r²SCAN, with Löwdin's projections of the states", "program": "our DFT code", "known_error": "In our tests on 61 crystals, our DFT code and VASP agreed within 0.05 eV on a centre and 1 point on a share nine times in ten, but another choice of orbitals often changes a share by 10 to 60% of itself, and typically moves a centre by 0.1 eV, or by 0.3 for an early metal's d and 0.7 for a metal's p."}, "notes": ["Our DFT code projects the states on free atoms' orbitals, made orthogonal by Löwdin's method, and our own script averages over energy, so counts and shares are approximate.", "A shell's centre is the mean energy of the middle 80% of its filled states, over all its element's atoms, and its marks are the means around their 10% and 90% points. Its count includes its share of the bonds, so a formally empty shell has one too.", "Energies are from the Fermi level, and states are counted down to −12 eV, or −17 for V 3d. A shell may have gaps between its marks, so its centre is a mean and needn't be a level. Weight in a distant band can pull a mark far out, and the centre too.", "Densities of states are of both spins, and are converged to about 5%, except beside narrow peaks and in dips. Those at the Fermi level are averaged over about 0.1 eV, so beside a steep edge they take in its tail.", "The rest of the states lies in shells that aren't named, such as most elements' outer s, or in no orbital, as between the atoms. Most metals' empty p shells aren't projected on, so their neighbours' counts and shares take in part of that weight.", "These states are calculated without spin–orbit coupling, which would split Pt 5d.", "The remaining notes are on the crystal's structure and ground state.", "r²SCAN can give a metal moments that are too large, or that the real one lacks, and can choose the wrong order."], "structure": {"cell": {"a": 2.691, "c": 19.024}, "sites": [["V", "1a", 0, 0, 0], ["V", "2g", 0, 0, 0.2048], ["V", "2g", 0, 0, 0.4097], ["Ni", "1d", 0.5, 0.5, 0.5], ["Pt", "2h", 0.5, 0.5, 0.1023], ["Pt", "2h", 0.5, 0.5, 0.3061]], "relaxed_in": "r²SCAN", "starting_structure": "a calculated one from the Alexandria database"}, "values": {"filled_shells": {"V 3d": {"electrons_per_atom": 3.9, "centre_eV": -1.87, "lower_mark_eV": -5.1, "upper_mark_eV": -0.4}, "Ni 3d": {"electrons_per_atom": 8.8, "centre_eV": -2.49, "lower_mark_eV": -3.7, "upper_mark_eV": -1.1}, "Pt 5d": {"electrons_per_atom": 8.8, "centre_eV": -4.37, "lower_mark_eV": -6.3, "upper_mark_eV": -2.1}}, "states_at_the_fermi_level_per_eV_per_atom": 0.69, "mean_states_per_eV_per_atom_in_ranges_from_the_fermi_level": {"−1.5 to 0 eV": 1.04, "−0.3 to 0 eV": 0.66, "0 to 0.3 eV": 0.88, "0 to 1.5 eV": 0.9}, "shares_at_the_fermi_level_percent": {"V 3d": 69, "Pt 5d": 11, "Ni 3d": 10, "the rest": 9}, "states_at_the_fermi_level_per_eV_per_atom_of_its_element": {"V 3d": 0.96, "Ni 3d": 0.69, "Pt 5d": 0.19}}, "ground_state": {"method": "r²SCAN", "program": "our DFT code", "energy_above_hull_meV_per_atom": 66, "magnetic_order": "ferrimagnetic"}, "notes_on_the_results": {"notes": ["Within 1.5 eV of the Fermi level the density of states, per eV and atom and averaged over about 0.1 eV, is highest (1.58) at the upper end of that range. Within 1.5 eV of the Fermi level it is lowest (0.63) at +0.65 eV."]}, "run_times": {"this_property": ["Our DFT code, r²SCAN single point with density of states (20 atoms, 243 k-points, 1,156-point k-mesh for the density of states, spin-polarised): 7.2 min on 16 vCPUs (AMD EPYC)."]}}